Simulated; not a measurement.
{"formula": "LaSc2Ag2", "space_group": "P4/mbm", "property": "orbital make-up of the electronic states", "method": {"name": "r²SCAN, with Löwdin's projections of the states", "program": "our DFT code", "known_error": "In our tests on 61 crystals, our DFT code and VASP agreed within 0.05 eV on a centre and 1 point on a share nine times in ten, but another choice of orbitals often changes a share by 10 to 60% of itself, and typically moves a centre by 0.1 eV, or by 0.3 for an early metal's d and 0.7 for a metal's p."}, "notes": ["Our DFT code projects the states on free atoms' orbitals, made orthogonal by Löwdin's method, and our own script averages over energy, so counts and shares are approximate.", "A shell's centre is the mean energy of the middle 80% of its filled states, over all its element's atoms, and its marks are the means around their 10% and 90% points. Its count includes its share of the bonds, so a formally empty shell has one too.", "Energies are from the Fermi level, and states are counted down to −12 eV, or −17 for La 5d and Sc 3d. A shell may have gaps between its marks, so its centre is a mean and needn't be a level. Weight in a distant band can pull a mark far out, and the centre too.", "Densities of states are of both spins, and are converged to about 5%, except beside narrow peaks and in dips. Those at the Fermi level are averaged over about 0.1 eV, so beside a steep edge they take in its tail.", "The rest of the states lies in shells that aren't named, such as most elements' outer s, or in no orbital, as between the atoms. Most metals' empty p shells aren't projected on, so their neighbours' counts and shares take in part of that weight.", "The d shells of La and Sc are wide enough to take in part of the neighbours' states, so their weight in the filled states and at the Fermi level can be too high.", "The f shell of La is empty in the free atom, so its count is mixed in from other states, and its weight in the filled states and at the Fermi level depends much on the projection."], "caution": "The crystal's structure or ground state is in some doubt; see the notes after the results.", "values": {"filled_shells": {"La 5d": {"electrons_per_atom": 2.7, "centre_eV": -1.19, "lower_mark_eV": -4.2, "upper_mark_eV": -0.2}, "La 4f": {"electrons_per_atom": 0.1, "centre_eV": -0.99, "lower_mark_eV": -4.7, "upper_mark_eV": -0.1}, "Sc 3d": {"electrons_per_atom": 1.7, "centre_eV": -1.26, "lower_mark_eV": -4.8, "upper_mark_eV": -0.1}, "Ag 4d": {"electrons_per_atom": 9.7, "centre_eV": -5.28, "lower_mark_eV": -5.8, "upper_mark_eV": -4.8}}, "states_at_the_fermi_level_per_eV_per_atom": 0.91, "mean_states_per_eV_per_atom_in_ranges_from_the_fermi_level": {"−1.5 to 0 eV": 0.77, "−0.3 to 0 eV": 1.21, "0 to 0.3 eV": 0.8, "0 to 1.5 eV": 1.37}, "shares_at_the_fermi_level_percent": {"Sc 3d": 50, "La 5d": 26, "La 4f": 2, "Ag 4d": 2, "the rest": 19}, "states_at_the_fermi_level_per_eV_per_atom_of_its_element": {"La 5d": 1.17, "La 4f": 0.11, "Sc 3d": 1.14, "Ag 4d": 0.055}}, "structure": {"cell": {"a": 8.171, "c": 3.594}, "sites": [["La", "2a", 0, 0, 0], ["Sc", "4h", 0.1594, 0.6594, 0.5], ["Ag", "4g", 0.3747, 0.8747, 0]], "relaxed_in": "r²SCAN", "starting_structure": "a calculated one from the Alexandria database"}, "ground_state": {"method": "r²SCAN", "program": "our DFT code", "energy_above_hull_meV_per_atom": 121, "magnetic_order": "antiferromagnetic"}, "notes_on_the_results": {"notes": ["Within 1.5 eV of the Fermi level the density of states, per eV and atom and averaged over about 0.1 eV, is highest (1.85) at +0.75 eV. Within 1.5 eV of the Fermi level it is lowest (0.32) at the lower end of that range.", "The remaining notes are on the crystal's structure and ground state.", "Only some starts reach its moments, and DFT often gives such a metal moments that the real one lacks, so this one's may not be real."]}, "run_times": {"this_property": ["Our DFT code, r²SCAN single point with density of states, 2 runs (20 atoms, 5×5×5 k-mesh, 576-point k-mesh for the density of states, spin-polarised): 79 s to 2.5 min each on 16 vCPUs (Intel Xeon)."]}}